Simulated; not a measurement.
{"material": "amorphous Hf₀.₈Nb₀.₂O₂.₁ on GaN", "family": "amorphous insulators on GaN and silicon carbide", "design": {"channel": "GaN", "host": "Hf", "guest": "Nb", "share": 0.2, "nitrogen": 0}, "what": "one periodic stack of amorphous Hf₀.₈Nb₀.₂O₂.₁ and GaN(0001), with two interfaces", "formula": "Ga120Hf24Nb6H18N120O72", "method": "Quenched from the melt with the learned potential PET-MAD, and partly relaxed in r²SCAN with the channel's inner planes held. The barriers use this stack's line-up, HSE06 edges for the channel, and dielectric-dependent PBE0 edges for the vibrating glass. The channel is two mirrored halves, whose backs are capped with hydrogen and face each other across a gap.", "check_against_measurements": {"summary": "Barriers for holes were compared with 18 photoemission values from three groups, mostly of simple oxides on GaN. A change of insulator within one group's values was 0.63 eV off, against 1.03 eV for predicting no change, but among the metal oxides alone it was hardly better than predicting no change. Barriers for electrons failed the same check (1.6 eV off, no better than no change), and oxynitrides, the interface's own dipole and the other properties are unchecked.", "properties": {"barrier for holes": {"bar": "missed, with an error in a change of 0.63 eV, where 0.5 was allowed and predicting no change gives 1.03", "least_change_taken_as_resolved": "0.65 eV"}}, "failed": {"barrier for electrons": "an error in a change of 1.63 eV, against a bar of 0.50 and 1.60 for predicting no change"}}, "known_limit": "Against 12 measured cases on GaN and SiC, ten of this method's conduction edges were within about 0.8 eV, as often high as low. MgO's was about 3 eV too low, and that of an oxide of Al and Ti 1.5 eV too high. So a change in the barrier for electrons between insulators was no better than predicting none.", "caveats": ["By our own rule, a cell is partly crystallised if its cations' strongest Bragg peak is over half a perfect crystal's. Glassy ones have 0.15 to 0.4 of it, and some lie between.", "The hybrid's gaps of these glasses can miss those of real films by about 2 eV either way. Silica's is 9.9 eV against a measured 8.9 (Afanas'ev and Stesmans, 2000), and MgO's barriers on GaN are 2.3 eV for holes and 0.1 for electrons, against a measured 1.2 and 2.8 (Supardan and colleagues, 2019)."], "against_photoemission": "This very pair wasn't compared. In the check's HfO₂ on GaN, the barrier for holes is 0.31 eV above the median of 2 series of measurements (whose values span 1.3 eV). This design may miss by another amount.", "quench_ps": 13.8, "partly_crystallised": false, "strongest_bragg_peak_of_the_cations": 0.273, "barriers_ev": {"electrons": 1.562, "holes": 0.836}, "r2scan_gap_at_one_k_point_ev": 2.33, "largest_force_left_ev_angstrom": 0.106, "structure_from_learned_potential": {"lattice_angstrom": [[9.567, 5.524, 0.0], [-9.567, 5.524, 0.0], [0.0, 0.0, 44.278]], "sites_fractional": [["Ga", 0.9963, 0.4972, 0.6339], ["Ga", 0.1693, 0.8341, 0.6338], ["Ga", 0.9993, 0.0033, 0.6343], ["Ga", 0.1661, 0.3357, 0.6337], ["Ga", 0.3336, 0.6663, 0.6329], ["Ga", 0.3291, 0.1665, 0.6336], ["Ga", 0.4979, 0.4999, 0.6345], ["Ga", 0.6674, 0.8377, 0.6339], ["Ga", 0.4959, 0.0018, 0.6341], ["Ga", 0.6635, 0.3333, 0.6342], ["Ga", 0.8331, 0.6677, 0.6257], ["Ga", 0.8321, 0.1663, 0.6338], ["N", 0.1647, 0.6646, 0.6195], ["N", 0.3313, 1.0, 0.6184], ["N", 0.1629, 0.1676, 0.6191], ["N", 0.3337, 0.5018, 0.6182], ["N", 0.4992, 0.8351, 0.6195], ["N", 0.4977, 0.3337, 0.6196], ["N", 0.6664, 0.6695, 0.6196], ["N", 0.833, 0.0006, 0.6187], ["N", 0.6648, 0.1663, 0.62], ["N", 0.8323, 0.5002, 0.6184], ["N", 0.0019, 0.836, 0.6199], ["N", 0.997, 0.3331, 0.6194], ["Ga", 0.1666, 0.6662, 0.5753], ["Ga", 0.3336, 0.0003, 0.5749], ["Ga", 0.1664, 0.1672, 0.5752], ["Ga", 0.3331, 0.5001, 0.5749], ["Ga", 0.4997, 0.8338, 0.5753], ["Ga", 0.4995, 0.3333, 0.5755], ["Ga", 0.6643, 0.6669, 0.5745], ["Ga", 0.8334, 0.0003, 0.5751], ["Ga", 0.6664, 0.1661, 0.5755], ["Ga", 0.8334, 0.4981, 0.5741], ["Ga", 0.0024, 0.8359, 0.5745], ["Ga", 0.9999, 0.333, 0.5753], ["N", 0.0, 0.5, 0.5606], ["N", 0.1667, 0.8333, 0.5606], ["N", 0.0, 0.0, 0.5606], ["N", 0.1667, 0.3333, 0.5606], ["N", 0.3333, 0.6667, 0.5606], ["N", 0.3333, 0.1667, 0.5606], ["N", 0.5, 0.5, 0.5606], ["N", 0.6667, 0.8333, 0.5606], ["N", 0.5, 0.0, 0.5606], ["N", 0.6667, 0.3333, 0.5606], ["N", 0.8333, 0.6667, 0.5606], ["N", 0.8333, 0.1667, 0.5606], ["Ga", 0.0, 0.5, 0.5164], ["Ga", 0.1667, 0.8333, 0.5164], ["Ga", 0.0, 0.0, 0.5164], ["Ga", 0.1667, 0.3333, 0.5164], ["Ga", 0.3333, 0.6667, 0.5164], ["Ga", 0.3333, 0.1667, 0.5164], ["Ga", 0.5, 0.5, 0.5164], ["Ga", 0.6667, 0.8333, 0.5164], ["Ga", 0.5, 0.0, 0.5164], ["Ga", 0.6667, 0.3333, 0.5164], ["Ga", 0.8333, 0.6667, 0.5164], ["Ga", 0.8333, 0.1667, 0.5164], ["N", 0.1667, 0.6667, 0.5019], ["N", 0.3333, 1.0, 0.5019], ["N", 0.1667, 0.1667, 0.5019], ["N", 0.3333, 0.5, 0.5019], ["N", 0.5, 0.8333, 0.5019], ["N", 0.5, 0.3333, 0.5019], ["N", 0.6667, 0.6667, 0.5019], ["N", 0.8333, 1.0, 0.5019], ["N", 0.6667, 0.1667, 0.5019], ["N", 0.8333, 0.5, 0.5019], ["N", 0.0, 0.8333, 0.5019], ["N", 1.0, 0.3333, 0.5019], ["Ga", 0.1667, 0.6667, 0.4577], ["Ga", 0.3333, 1.0, 0.4577], ["Ga", 0.1667, 0.1667, 0.4577], ["Ga", 0.3333, 0.5, 0.4577], ["Ga", 0.5, 0.8333, 0.4577], ["Ga", 0.5, 0.3333, 0.4577], ["Ga", 0.6667, 0.6667, 0.4577], ["Ga", 0.8333, 1.0, 0.4577], ["Ga", 0.6667, 0.1667, 0.4577], ["Ga", 0.8333, 0.5, 0.4577], ["Ga", 0.0, 0.8333, 0.4577], ["Ga", 1.0, 0.3333, 0.4577], ["N", 0.0, 0.5, 0.4432], ["N", 0.1667, 0.8333, 0.4432], ["N", 0.0, 0.0, 0.4432], ["N", 0.1667, 0.3333, 0.4432], ["N", 0.3333, 0.6667, 0.4432], ["N", 0.3333, 0.1667, 0.4432], ["N", 0.5, 0.5, 0.4432], ["N", 0.6667, 0.8333, 0.4432], ["N", 0.5, 0.0, 0.4432], ["N", 0.6667, 0.3333, 0.4432], ["N", 0.8333, 0.6667, 0.4432], ["N", 0.8333, 0.1667, 0.4432], ["Ga", 0.0, 0.5, 0.399], ["Ga", 0.1667, 0.8333, 0.399], ["Ga", 0.0, 0.0, 0.399], ["Ga", 0.1667, 0.3333, 0.399], ["Ga", 0.3333, 0.6667, 0.399], ["Ga", 0.3333, 0.1667, 0.399], ["Ga", 0.5, 0.5, 0.399], ["Ga", 0.6667, 0.8333, 0.399], ["Ga", 0.5, 0.0, 0.399], ["Ga", 0.6667, 0.3333, 0.399], ["Ga", 0.8333, 0.6667, 0.399], ["Ga", 0.8333, 0.1667, 0.399], ["N", 0.1667, 0.6667, 0.3846], ["N", 0.3333, 1.0, 0.3846], ["N", 0.1667, 0.1667, 0.3846], ["N", 0.3333, 0.5, 0.3846], ["N", 0.5, 0.8333, 0.3846], ["N", 0.5, 0.3333, 0.3846], ["N", 0.6667, 0.6667, 0.3846], ["N", 0.8333, 1.0, 0.3846], ["N", 0.6667, 0.1667, 0.3846], ["N", 0.8333, 0.5, 0.3846], ["N", 0.0, 0.8333, 0.3846], ["N", 1.0, 0.3333, 0.3846], ["H", 0.3333, 1.0, 0.3616], ["H", 0.1667, 0.1667, 0.3616], ["H", 0.3333, 0.5, 0.3616], ["H", 0.5, 0.8333, 0.3616], ["H", 0.6667, 0.6667, 0.3616], ["H", 0.6667, 0.1667, 0.3616], ["H", 0.8333, 0.5, 0.3616], ["H", 0.0, 0.8333, 0.3616], ["H", 1.0, 0.3333, 0.3616], ["Ga", 0.0068, 0.5043, 0.0011], ["Ga", 0.1672, 0.8356, 0.9992], ["Ga", 0.9987, 0.0014, 0.0013], ["Ga", 0.1729, 0.3383, 0.0015], ["Ga", 0.3438, 0.6726, 0.0007], ["Ga", 0.3295, 0.1638, 0.9986], ["Ga", 0.5079, 0.5046, 0.9985], ["Ga", 0.6705, 0.8371, 0.001], ["Ga", 0.5027, 0.0087, 0.0003], ["Ga", 0.6781, 0.336, 0.9998], ["Ga", 0.8376, 0.6695, 0.0015], ["Ga", 0.8399, 0.1703, 0.0025], ["N", 0.1744, 0.6716, 0.0138], ["N", 0.3333, 0.0015, 0.0146], ["N", 0.168, 0.169, 0.0144], ["N", 0.3432, 0.5053, 0.0149], ["N", 0.5048, 0.842, 0.0141], ["N", 0.5037, 0.3327, 0.0116], ["N", 0.6705, 0.6703, 0.015], ["N", 0.8341, 0.0017, 0.0159], ["N", 0.6718, 0.1696, 0.0152], ["N", 0.8405, 0.5038, 0.0154], ["N", 0.0015, 0.8359, 0.0152], ["N", 0.0062, 0.338, 0.0156], ["Ga", 0.1678, 0.6678, 0.0583], ["Ga", 0.3329, 0.0, 0.0584], ["Ga", 0.1671, 0.1668, 0.0586], ["Ga", 0.3352, 0.501, 0.0587], ["Ga", 0.5007, 0.8349, 0.0585], ["Ga", 0.5003, 0.3331, 0.0573], ["Ga", 0.6669, 0.6668, 0.0587], ["Ga", 0.8334, 0.9998, 0.0593], ["Ga", 0.6671, 0.167, 0.0589], ["Ga", 0.8342, 0.5003, 0.059], ["Ga", 0.0004, 0.8335, 0.0588], ["Ga", 0.0009, 0.3342, 0.0593], ["N", 0.0, 0.5, 0.0731], ["N", 0.1667, 0.8333, 0.0731], ["N", 0.0, 0.0, 0.0731], ["N", 0.1667, 0.3333, 0.0731], ["N", 0.3333, 0.6667, 0.0731], ["N", 0.3333, 0.1667, 0.0731], ["N", 0.5, 0.5, 0.0731], ["N", 0.6667, 0.8333, 0.0731], ["N", 0.5, 0.0, 0.0731], ["N", 0.6667, 0.3333, 0.0731], ["N", 0.8333, 0.6667, 0.0731], ["N", 0.8333, 0.1667, 0.0731], ["Ga", 0.0, 0.5, 0.1173], ["Ga", 0.1667, 0.8333, 0.1173], ["Ga", 0.0, 0.0, 0.1173], ["Ga", 0.1667, 0.3333, 0.1173], ["Ga", 0.3333, 0.6667, 0.1173], ["Ga", 0.3333, 0.1667, 0.1173], ["Ga", 0.5, 0.5, 0.1173], ["Ga", 0.6667, 0.8333, 0.1173], ["Ga", 0.5, 0.0, 0.1173], ["Ga", 0.6667, 0.3333, 0.1173], ["Ga", 0.8333, 0.6667, 0.1173], ["Ga", 0.8333, 0.1667, 0.1173], ["N", 0.1667, 0.6667, 0.1318], ["N", 0.3333, 1.0, 0.1318], ["N", 0.1667, 0.1667, 0.1318], ["N", 0.3333, 0.5, 0.1318], ["N", 0.5, 0.8333, 0.1318], ["N", 0.5, 0.3333, 0.1318], ["N", 0.6667, 0.6667, 0.1318], ["N", 0.8333, 1.0, 0.1318], ["N", 0.6667, 0.1667, 0.1318], ["N", 0.8333, 0.5, 0.1318], ["N", 0.0, 0.8333, 0.1318], ["N", 1.0, 0.3333, 0.1318], ["Ga", 0.1667, 0.6667, 0.176], ["Ga", 0.3333, 1.0, 0.176], ["Ga", 0.1667, 0.1667, 0.176], ["Ga", 0.3333, 0.5, 0.176], ["Ga", 0.5, 0.8333, 0.176], ["Ga", 0.5, 0.3333, 0.176], ["Ga", 0.6667, 0.6667, 0.176], ["Ga", 0.8333, 1.0, 0.176], ["Ga", 0.6667, 0.1667, 0.176], ["Ga", 0.8333, 0.5, 0.176], ["Ga", 0.0, 0.8333, 0.176], ["Ga", 1.0, 0.3333, 0.176], ["N", 0.0, 0.5, 0.1904], ["N", 0.1667, 0.8333, 0.1904], ["N", 0.0, 0.0, 0.1904], ["N", 0.1667, 0.3333, 0.1904], ["N", 0.3333, 0.6667, 0.1904], ["N", 0.3333, 0.1667, 0.1904], ["N", 0.5, 0.5, 0.1904], ["N", 0.6667, 0.8333, 0.1904], ["N", 0.5, 0.0, 0.1904], ["N", 0.6667, 0.3333, 0.1904], ["N", 0.8333, 0.6667, 0.1904], ["N", 0.8333, 0.1667, 0.1904], ["Ga", 0.0, 0.5, 0.2346], ["Ga", 0.1667, 0.8333, 0.2346], ["Ga", 0.0, 0.0, 0.2346], ["Ga", 0.1667, 0.3333, 0.2346], ["Ga", 0.3333, 0.6667, 0.2346], ["Ga", 0.3333, 0.1667, 0.2346], ["Ga", 0.5, 0.5, 0.2346], ["Ga", 0.6667, 0.8333, 0.2346], ["Ga", 0.5, 0.0, 0.2346], ["Ga", 0.6667, 0.3333, 0.2346], ["Ga", 0.8333, 0.6667, 0.2346], ["Ga", 0.8333, 0.1667, 0.2346], ["N", 0.1667, 0.6667, 0.2491], ["N", 0.3333, 1.0, 0.2491], ["N", 0.1667, 0.1667, 0.2491], ["N", 0.3333, 0.5, 0.2491], ["N", 0.5, 0.8333, 0.2491], ["N", 0.5, 0.3333, 0.2491], ["N", 0.6667, 0.6667, 0.2491], ["N", 0.8333, 1.0, 0.2491], ["N", 0.6667, 0.1667, 0.2491], ["N", 0.8333, 0.5, 0.2491], ["N", 0.0, 0.8333, 0.2491], ["N", 1.0, 0.3333, 0.2491], ["H", 0.3333, 1.0, 0.2721], ["H", 0.1667, 0.1667, 0.2721], ["H", 0.3333, 0.5, 0.2721], ["H", 0.5, 0.8333, 0.2721], ["H", 0.6667, 0.6667, 0.2721], ["H", 0.6667, 0.1667, 0.2721], ["H", 0.8333, 0.5, 0.2721], ["H", 0.0, 0.8333, 0.2721], ["H", 1.0, 0.3333, 0.2721], ["Hf", 0.3506, 0.0017, 0.8621], ["O", 0.6674, 0.8655, 0.6753], ["O", 0.4844, 0.7556, 0.7908], ["Nb", 0.0978, 0.1091, 0.8353], ["O", 0.8279, 0.6418, 0.9602], ["O", 0.8193, 0.8406, 0.729], ["Nb", 0.7196, 0.5073, 0.9324], ["Hf", 0.336, 0.4873, 0.6993], ["O", 0.8548, 0.487, 0.9093], ["Hf", 0.3087, 0.0116, 0.7028], ["O", 0.5042, 0.0653, 0.9604], ["O", 0.0718, 0.517, 0.8466], ["O", 0.5488, 0.5355, 0.9573], ["O", 0.1003, 0.1384, 0.7939], ["O", 0.5262, 0.1755, 0.8419], ["O", 0.8707, 0.6654, 0.8559], ["O", 0.799, 0.2847, 0.7331], ["O", 0.2545, 0.0988, 0.8427], ["O", 0.9767, 0.6351, 0.724], ["O", 0.6469, 0.6483, 0.7816], ["Hf", 0.8164, 0.0068, 0.9322], ["O", 0.2027, 0.538, 0.7271], ["O", 0.6882, 0.3543, 0.674], ["O", 0.3706, 0.6727, 0.9579], ["O", 0.325, 0.3467, 0.7305], ["Hf", 0.9934, 0.4666, 0.8046], ["Nb", 0.86, 0.0286, 0.7008], ["Hf", 0.881, 0.3324, 0.9319], ["O", 0.1199, 0.2708, 0.8546], ["Hf", 0.542, 0.6748, 0.929], ["O", 0.6802, 0.7484, 0.8398], ["Nb", 0.2048, 0.5198, 0.9375], ["O", 0.1434, 0.8417, 0.959], ["O", 0.2899, 0.5012, 0.7821], ["Hf", 0.3053, 0.6746, 0.7626], ["O", 0.1337, 0.6373, 0.7827], ["Hf", 0.0358, 0.6594, 0.8779], ["O", 0.0257, 0.3331, 0.7766], ["Hf", 0.0973, 0.9505, 0.9319], ["O", 0.4989, 0.9369, 0.8476], ["O", 0.4476, 0.1533, 0.7292], ["Hf", 0.1995, 0.4683, 0.8707], ["O", 0.3368, 0.6749, 0.6762], ["Hf", 0.4624, 0.5326, 0.8081], ["O", 0.3532, 0.5404, 0.9077], ["Hf", 0.8295, 0.8087, 0.8798], ["Hf", 0.6278, 0.8902, 0.8259], ["O", 0.6686, 0.8449, 0.9589], ["O", 0.5776, 0.2668, 0.7829], ["O", 0.9666, 0.142, 0.7342], ["O", 0.1742, 0.8219, 0.6754], ["Hf", 0.9701, 0.8012, 0.7423], ["Hf", 0.6567, 0.806, 0.7568], ["O", 0.0361, 0.4967, 0.9592], ["Hf", 0.6762, 0.135, 0.8678], ["O", 0.7358, 0.9754, 0.7854], ["O", 0.9879, 0.7843, 0.904], ["Hf", 0.8004, 0.6729, 0.8146], ["Nb", 0.4386, 0.1365, 0.9306], ["O", 0.9501, 0.9911, 0.9044], ["O", 0.9885, 0.5061, 0.6758], ["O", 0.8591, 0.1757, 0.9611], ["O", 0.9415, 0.799, 0.7852], ["O", 0.3638, 0.5391, 0.8442], ["O", 0.1891, 0.8153, 0.8574], ["O", 0.2028, 0.3799, 0.961], ["O", 0.779, 0.3317, 0.8544], ["O", 0.9735, 0.9944, 0.9599], ["O", 0.3, 0.133, 0.6732], ["O", 0.9501, 0.9333, 0.8443], ["O", 0.6794, 0.6213, 0.9059], ["O", 0.737, 0.3583, 0.9594], ["O", 0.6725, 0.4689, 0.7319], ["O", 0.4698, 0.9882, 0.6762], ["O", 0.6777, 0.8468, 0.9025], ["O", 0.324, 0.8199, 0.7264], ["O", 0.8008, 0.2724, 0.7996], ["Hf", 0.8304, 0.1774, 0.7637], ["O", 0.6767, 0.9782, 0.7278], ["O", 0.846, 0.1526, 0.6754], ["Hf", 0.8038, 0.4321, 0.7089], ["O", 0.3809, 0.3437, 0.7866], ["O", 0.2682, 0.0369, 0.9033], ["O", 0.5014, 0.0682, 0.8968], ["Hf", 0.4974, 0.324, 0.7497], ["Hf", 0.1903, 0.3033, 0.7659], ["O", 0.4838, 0.6966, 0.7305], ["O", 0.7771, 0.1507, 0.9078], ["O", 0.0605, 0.3645, 0.9104], ["Hf", 0.1471, 0.6546, 0.6999], ["O", 0.8456, 0.5203, 0.8039], ["O", 0.4953, 0.5229, 0.6747], ["O", 0.1839, 0.3639, 0.674], ["O", 0.2914, 0.1319, 0.9568], ["O", 0.7747, 0.0552, 0.8462], ["Hf", 0.5075, 0.8557, 0.6997], ["O", 0.9681, 0.9855, 0.6758], ["Nb", 0.6632, 0.3328, 0.8198], ["O", 0.1449, 0.9549, 0.7305], ["O", 0.6076, 0.4734, 0.8252], ["O", 0.5435, 0.3248, 0.9223], ["O", 0.1703, 0.6192, 0.9016]]}, "structure_after_r2scan": {"lattice_angstrom": [[9.567, 5.524, 0.0], [-9.567, 5.524, 0.0], [0.0, 0.0, 44.278]], "sites_fractional": [["Ga", 0.9931, 0.4947, 0.6337], ["Ga", 0.1662, 0.8312, 0.6335], ["Ga", 0.9964, 1.0, 0.6344], ["Ga", 0.1634, 0.3339, 0.6337], ["Ga", 0.3301, 0.6635, 0.6331], ["Ga", 0.3256, 0.1635, 0.6339], ["Ga", 0.4948, 0.4973, 0.635], ["Ga", 0.6638, 0.8355, 0.6341], ["Ga", 0.4925, 0.9992, 0.6344], ["Ga", 0.6608, 0.3315, 0.6342], ["Ga", 0.8308, 0.6657, 0.6263], ["Ga", 0.8301, 0.164, 0.6337], ["N", 0.1619, 0.662, 0.6193], ["N", 0.3288, 0.9979, 0.6184], ["N", 0.1598, 0.1654, 0.6192], ["N", 0.3316, 0.5, 0.6183], ["N", 0.4961, 0.833, 0.6195], ["N", 0.4944, 0.3312, 0.6197], ["N", 0.6637, 0.6672, 0.6199], ["N", 0.8301, 0.9979, 0.6186], ["N", 0.6624, 0.1642, 0.6202], ["N", 0.8295, 0.4983, 0.6182], ["N", 0.9995, 0.8339, 0.6196], ["N", 0.9943, 0.3308, 0.6191], ["Ga", 0.1664, 0.6659, 0.5753], ["Ga", 0.3334, 0.0002, 0.575], ["Ga", 0.166, 0.167, 0.5754], ["Ga", 0.3329, 0.4999, 0.575], ["Ga", 0.4992, 0.8336, 0.5754], ["Ga", 0.4988, 0.3329, 0.5757], ["Ga", 0.6641, 0.6667, 0.5748], ["Ga", 0.8332, 0.0001, 0.5751], ["Ga", 0.666, 0.1658, 0.5757], ["Ga", 0.8331, 0.4981, 0.5742], ["Ga", 0.002, 0.8356, 0.5746], ["Ga", 0.9996, 0.3327, 0.5753], ["N", 0.0, 0.5, 0.5606], ["N", 0.1667, 0.8333, 0.5606], ["N", 0.0, 0.0, 0.5606], ["N", 0.1667, 0.3333, 0.5606], ["N", 0.3333, 0.6667, 0.5606], ["N", 0.3333, 0.1667, 0.5606], ["N", 0.5, 0.5, 0.5606], ["N", 0.6667, 0.8333, 0.5606], ["N", 0.5, 0.0, 0.5606], ["N", 0.6667, 0.3333, 0.5606], ["N", 0.8333, 0.6667, 0.5606], ["N", 0.8333, 0.1667, 0.5606], ["Ga", 0.0, 0.5, 0.5164], ["Ga", 0.1667, 0.8333, 0.5164], ["Ga", 0.0, 0.0, 0.5164], ["Ga", 0.1667, 0.3333, 0.5164], ["Ga", 0.3333, 0.6667, 0.5164], ["Ga", 0.3333, 0.1667, 0.5164], ["Ga", 0.5, 0.5, 0.5164], ["Ga", 0.6667, 0.8333, 0.5164], ["Ga", 0.5, 0.0, 0.5164], ["Ga", 0.6667, 0.3333, 0.5164], ["Ga", 0.8333, 0.6667, 0.5164], ["Ga", 0.8333, 0.1667, 0.5164], ["N", 0.1667, 0.6667, 0.5019], ["N", 0.3333, 1.0, 0.5019], ["N", 0.1667, 0.1667, 0.5019], ["N", 0.3333, 0.5, 0.5019], ["N", 0.5, 0.8333, 0.5019], ["N", 0.5, 0.3333, 0.5019], ["N", 0.6667, 0.6667, 0.5019], ["N", 0.8333, 1.0, 0.5019], ["N", 0.6667, 0.1667, 0.5019], ["N", 0.8333, 0.5, 0.5019], ["N", 0.0, 0.8333, 0.5019], ["N", 1.0, 0.3333, 0.5019], ["Ga", 0.1667, 0.6667, 0.4577], ["Ga", 0.3333, 1.0, 0.4577], ["Ga", 0.1667, 0.1667, 0.4577], ["Ga", 0.3333, 0.5, 0.4577], ["Ga", 0.5, 0.8333, 0.4577], ["Ga", 0.5, 0.3333, 0.4577], ["Ga", 0.6667, 0.6667, 0.4577], ["Ga", 0.8333, 1.0, 0.4577], ["Ga", 0.6667, 0.1667, 0.4577], ["Ga", 0.8333, 0.5, 0.4577], ["Ga", 0.0, 0.8333, 0.4577], ["Ga", 1.0, 0.3333, 0.4577], ["N", 0.0, 0.5, 0.4432], ["N", 0.1667, 0.8333, 0.4432], ["N", 0.0, 0.0, 0.4432], ["N", 0.1667, 0.3333, 0.4432], ["N", 0.3333, 0.6667, 0.4432], ["N", 0.3333, 0.1667, 0.4432], ["N", 0.5, 0.5, 0.4432], ["N", 0.6667, 0.8333, 0.4432], ["N", 0.5, 0.0, 0.4432], ["N", 0.6667, 0.3333, 0.4432], ["N", 0.8333, 0.6667, 0.4432], ["N", 0.8333, 0.1667, 0.4432], ["Ga", 0.0, 0.5, 0.399], ["Ga", 0.1667, 0.8333, 0.399], ["Ga", 0.0, 0.0, 0.399], ["Ga", 0.1667, 0.3333, 0.399], ["Ga", 0.3333, 0.6667, 0.399], ["Ga", 0.3333, 0.1667, 0.399], ["Ga", 0.5, 0.5, 0.399], ["Ga", 0.6667, 0.8333, 0.399], ["Ga", 0.5, 0.0, 0.399], ["Ga", 0.6667, 0.3333, 0.399], ["Ga", 0.8333, 0.6667, 0.399], ["Ga", 0.8333, 0.1667, 0.399], ["N", 0.1667, 0.6667, 0.3846], ["N", 0.3333, 1.0, 0.3846], ["N", 0.1667, 0.1667, 0.3846], ["N", 0.3333, 0.5, 0.3846], ["N", 0.5, 0.8333, 0.3846], ["N", 0.5, 0.3333, 0.3846], ["N", 0.6667, 0.6667, 0.3846], ["N", 0.8333, 1.0, 0.3846], ["N", 0.6667, 0.1667, 0.3846], ["N", 0.8333, 0.5, 0.3846], ["N", 0.0, 0.8333, 0.3846], ["N", 1.0, 0.3333, 0.3846], ["H", 0.3333, 1.0, 0.3616], ["H", 0.1667, 0.1667, 0.3616], ["H", 0.3333, 0.5, 0.3616], ["H", 0.5, 0.8333, 0.3616], ["H", 0.6667, 0.6667, 0.3616], ["H", 0.6667, 0.1667, 0.3616], ["H", 0.8333, 0.5, 0.3616], ["H", 0.0, 0.8333, 0.3616], ["H", 1.0, 0.3333, 0.3616], ["Ga", 0.0067, 0.5023, 0.0008], ["Ga", 0.1667, 0.8338, 0.9991], ["Ga", 0.9987, 0.9997, 0.001], ["Ga", 0.173, 0.337, 0.0012], ["Ga", 0.3436, 0.6708, 0.0004], ["Ga", 0.3295, 0.1618, 0.9982], ["Ga", 0.5075, 0.5027, 0.9982], ["Ga", 0.6703, 0.8354, 0.0006], ["Ga", 0.5025, 0.0068, 0.0005], ["Ga", 0.6784, 0.3345, 0.9997], ["Ga", 0.8373, 0.6672, 0.0009], ["Ga", 0.8393, 0.1681, 0.0023], ["N", 0.1743, 0.6698, 0.0137], ["N", 0.3331, 0.9998, 0.0146], ["N", 0.1682, 0.1676, 0.0142], ["N", 0.3432, 0.504, 0.0148], ["N", 0.5048, 0.84, 0.014], ["N", 0.5039, 0.3311, 0.0115], ["N", 0.6705, 0.6687, 0.0146], ["N", 0.8342, 0.0001, 0.0158], ["N", 0.6719, 0.1682, 0.0152], ["N", 0.8408, 0.5023, 0.0153], ["N", 0.0011, 0.834, 0.0151], ["N", 0.0058, 0.3359, 0.0154], ["Ga", 0.1678, 0.6676, 0.0582], ["Ga", 0.3328, 0.9999, 0.0583], ["Ga", 0.1671, 0.1667, 0.0584], ["Ga", 0.3352, 0.5008, 0.0586], ["Ga", 0.5006, 0.8346, 0.0584], ["Ga", 0.5003, 0.3329, 0.0572], ["Ga", 0.667, 0.6668, 0.0585], ["Ga", 0.8333, 0.9997, 0.0592], ["Ga", 0.6671, 0.167, 0.0589], ["Ga", 0.8344, 0.5004, 0.0589], ["Ga", 0.0, 0.8332, 0.0586], ["Ga", 0.0009, 0.3339, 0.0591], ["N", 0.0, 0.5, 0.0731], ["N", 0.1667, 0.8333, 0.0731], ["N", 0.0, 0.0, 0.0731], ["N", 0.1667, 0.3333, 0.0731], ["N", 0.3333, 0.6667, 0.0731], ["N", 0.3333, 0.1667, 0.0731], ["N", 0.5, 0.5, 0.0731], ["N", 0.6667, 0.8333, 0.0731], ["N", 0.5, 0.0, 0.0731], ["N", 0.6667, 0.3333, 0.0731], ["N", 0.8333, 0.6667, 0.0731], ["N", 0.8333, 0.1667, 0.0731], ["Ga", 0.0, 0.5, 0.1173], ["Ga", 0.1667, 0.8333, 0.1173], ["Ga", 0.0, 0.0, 0.1173], ["Ga", 0.1667, 0.3333, 0.1173], ["Ga", 0.3333, 0.6667, 0.1173], ["Ga", 0.3333, 0.1667, 0.1173], ["Ga", 0.5, 0.5, 0.1173], ["Ga", 0.6667, 0.8333, 0.1173], ["Ga", 0.5, 0.0, 0.1173], ["Ga", 0.6667, 0.3333, 0.1173], ["Ga", 0.8333, 0.6667, 0.1173], ["Ga", 0.8333, 0.1667, 0.1173], ["N", 0.1667, 0.6667, 0.1318], ["N", 0.3333, 1.0, 0.1318], ["N", 0.1667, 0.1667, 0.1318], ["N", 0.3333, 0.5, 0.1318], ["N", 0.5, 0.8333, 0.1318], ["N", 0.5, 0.3333, 0.1318], ["N", 0.6667, 0.6667, 0.1318], ["N", 0.8333, 1.0, 0.1318], ["N", 0.6667, 0.1667, 0.1318], ["N", 0.8333, 0.5, 0.1318], ["N", 0.0, 0.8333, 0.1318], ["N", 1.0, 0.3333, 0.1318], ["Ga", 0.1667, 0.6667, 0.176], ["Ga", 0.3333, 1.0, 0.176], ["Ga", 0.1667, 0.1667, 0.176], ["Ga", 0.3333, 0.5, 0.176], ["Ga", 0.5, 0.8333, 0.176], ["Ga", 0.5, 0.3333, 0.176], ["Ga", 0.6667, 0.6667, 0.176], ["Ga", 0.8333, 1.0, 0.176], ["Ga", 0.6667, 0.1667, 0.176], ["Ga", 0.8333, 0.5, 0.176], ["Ga", 0.0, 0.8333, 0.176], ["Ga", 1.0, 0.3333, 0.176], ["N", 0.0, 0.5, 0.1904], ["N", 0.1667, 0.8333, 0.1904], ["N", 0.0, 0.0, 0.1904], ["N", 0.1667, 0.3333, 0.1904], ["N", 0.3333, 0.6667, 0.1904], ["N", 0.3333, 0.1667, 0.1904], ["N", 0.5, 0.5, 0.1904], ["N", 0.6667, 0.8333, 0.1904], ["N", 0.5, 0.0, 0.1904], ["N", 0.6667, 0.3333, 0.1904], ["N", 0.8333, 0.6667, 0.1904], ["N", 0.8333, 0.1667, 0.1904], ["Ga", 0.0, 0.5, 0.2346], ["Ga", 0.1667, 0.8333, 0.2346], ["Ga", 0.0, 0.0, 0.2346], ["Ga", 0.1667, 0.3333, 0.2346], ["Ga", 0.3333, 0.6667, 0.2346], ["Ga", 0.3333, 0.1667, 0.2346], ["Ga", 0.5, 0.5, 0.2346], ["Ga", 0.6667, 0.8333, 0.2346], ["Ga", 0.5, 0.0, 0.2346], ["Ga", 0.6667, 0.3333, 0.2346], ["Ga", 0.8333, 0.6667, 0.2346], ["Ga", 0.8333, 0.1667, 0.2346], ["N", 0.1667, 0.6667, 0.2491], ["N", 0.3333, 1.0, 0.2491], ["N", 0.1667, 0.1667, 0.2491], ["N", 0.3333, 0.5, 0.2491], ["N", 0.5, 0.8333, 0.2491], ["N", 0.5, 0.3333, 0.2491], ["N", 0.6667, 0.6667, 0.2491], ["N", 0.8333, 1.0, 0.2491], ["N", 0.6667, 0.1667, 0.2491], ["N", 0.8333, 0.5, 0.2491], ["N", 0.0, 0.8333, 0.2491], ["N", 1.0, 0.3333, 0.2491], ["H", 0.3333, 1.0, 0.2721], ["H", 0.1667, 0.1667, 0.2721], ["H", 0.3333, 0.5, 0.2721], ["H", 0.5, 0.8333, 0.2721], ["H", 0.6667, 0.6667, 0.2721], ["H", 0.6667, 0.1667, 0.2721], ["H", 0.8333, 0.5, 0.2721], ["H", 0.0, 0.8333, 0.2721], ["H", 1.0, 0.3333, 0.2721], ["Hf", 0.3509, 0.9956, 0.8628], ["O", 0.6562, 0.8591, 0.6754], ["O", 0.4681, 0.7424, 0.7903], ["Nb", 0.1013, 0.1029, 0.8343], ["O", 0.8254, 0.6344, 0.9597], ["O", 0.805, 0.8282, 0.7287], ["Nb", 0.717, 0.4999, 0.9317], ["Hf", 0.3275, 0.4813, 0.6999], ["O", 0.8475, 0.4737, 0.908], ["Hf", 0.2932, 0.9991, 0.7025], ["O", 0.5053, 0.0583, 0.9604], ["O", 0.0663, 0.5075, 0.8478], ["O", 0.5466, 0.53, 0.957], ["O", 0.0897, 0.1196, 0.7928], ["O", 0.5314, 0.1807, 0.846], ["O", 0.8689, 0.6574, 0.8545], ["O", 0.7942, 0.2733, 0.7307], ["O", 0.2577, 0.0914, 0.8416], ["O", 0.9634, 0.6272, 0.7233], ["O", 0.6302, 0.6344, 0.7811], ["Hf", 0.8165, 0.0018, 0.9316], ["O", 0.1875, 0.5282, 0.7268], ["O", 0.679, 0.3538, 0.674], ["O", 0.3699, 0.6685, 0.9578], ["O", 0.3101, 0.3323, 0.7296], ["Hf", 0.9607, 0.4301, 0.8081], ["Nb", 0.8488, 0.0163, 0.7001], ["Hf", 0.8816, 0.3276, 0.9319], ["O", 0.1206, 0.2648, 0.8534], ["Hf", 0.5418, 0.6704, 0.9287], ["O", 0.6841, 0.7457, 0.8399], ["Nb", 0.2049, 0.5163, 0.9371], ["O", 0.1415, 0.835, 0.9589], ["O", 0.2758, 0.4853, 0.7795], ["Hf", 0.281, 0.6571, 0.7641], ["O", 0.1092, 0.6028, 0.7856], ["Hf", 0.0345, 0.652, 0.8771], ["O", 0.0041, 0.3065, 0.7794], ["Hf", 0.0949, 0.9427, 0.9316], ["O", 0.4982, 0.9362, 0.8467], ["O", 0.4384, 0.1383, 0.7281], ["Hf", 0.1957, 0.4599, 0.8705], ["O", 0.3279, 0.6687, 0.676], ["Hf", 0.4439, 0.5148, 0.8061], ["O", 0.3531, 0.5389, 0.9071], ["Hf", 0.83, 0.8024, 0.8793], ["Hf", 0.6197, 0.878, 0.8254], ["O", 0.6684, 0.8404, 0.9586], ["O", 0.5342, 0.2348, 0.7843], ["O", 0.9587, 0.1299, 0.7335], ["O", 0.1635, 0.8131, 0.6749], ["Hf", 0.9567, 0.7916, 0.7422], ["Hf", 0.6399, 0.7904, 0.7564], ["O", 0.0359, 0.493, 0.9591], ["Hf", 0.6812, 0.1319, 0.8664], ["O", 0.7221, 0.9592, 0.7848], ["O", 0.9851, 0.7752, 0.9038], ["Hf", 0.7849, 0.6535, 0.8141], ["Nb", 0.4393, 0.128, 0.9305], ["O", 0.9499, 0.9837, 0.9044], ["O", 0.9797, 0.4986, 0.6752], ["O", 0.8561, 0.1696, 0.9608], ["O", 0.9267, 0.7817, 0.7849], ["O", 0.3568, 0.5332, 0.8428], ["O", 0.1909, 0.8086, 0.8579], ["O", 0.2011, 0.3751, 0.9607], ["O", 0.7945, 0.3214, 0.8471], ["O", 0.972, 0.9877, 0.9599], ["O", 0.2873, 0.1235, 0.6731], ["O", 0.9568, 0.9327, 0.8457], ["O", 0.6768, 0.6139, 0.9054], ["O", 0.7369, 0.3532, 0.9594], ["O", 0.6567, 0.4487, 0.7336], ["O", 0.4592, 0.9795, 0.676], ["O", 0.6784, 0.8418, 0.902], ["O", 0.3092, 0.8094, 0.7264], ["O", 0.7643, 0.2463, 0.7947], ["Hf", 0.8125, 0.158, 0.7617], ["O", 0.6664, 0.9697, 0.728], ["O", 0.8402, 0.1442, 0.6751], ["Hf", 0.7928, 0.4235, 0.7093], ["O", 0.3576, 0.3238, 0.7859], ["O", 0.2684, 0.0291, 0.9035], ["O", 0.5036, 0.0595, 0.8973], ["Hf", 0.4752, 0.3044, 0.7488], ["Hf", 0.1685, 0.2833, 0.7647], ["O", 0.4698, 0.6846, 0.7295], ["O", 0.7819, 0.1492, 0.9064], ["O", 0.0616, 0.3578, 0.9106], ["Hf", 0.1354, 0.6453, 0.6997], ["O", 0.8243, 0.4985, 0.8023], ["O", 0.4863, 0.5162, 0.6751], ["O", 0.1765, 0.362, 0.6738], ["O", 0.2919, 0.1253, 0.9567], ["O", 0.77, 0.0435, 0.8449], ["Hf", 0.4946, 0.8477, 0.7003], ["O", 0.9561, 0.9715, 0.6754], ["Nb", 0.6437, 0.3163, 0.8171], ["O", 0.132, 0.9461, 0.7308], ["O", 0.5911, 0.4594, 0.8238], ["O", 0.5428, 0.3175, 0.9223], ["O", 0.1648, 0.612, 0.9024]]}, "definitions": "The barrier for holes is the channel's valence edge less the insulator's, and that for electrons is the insulator's conduction edge less the channel's. By our own rule, the glass's valence edge passes over one filled level for every 20 anions, which in oxides usually puts it 0.2 to 0.7 eV under the highest, and with nitrogen can put it further. Its conduction edge passes over up to as many empty levels that are spread over fewer than ten atoms.", "run_times": ["r²SCAN and HSE06 on the channel's crystal (4 atoms): 11 s on 16 vCPUs (Intel Xeon).", "melt, quench and vibrations of the glass with PET-MAD, 6 runs (93 atoms): 2,270 to 2,633 s each on 4 vCPUs (AMD EPYC).", "r²SCAN relaxation of the glass in the DFT code, 6 runs (93 atoms): 191 to 855 s each on 16 vCPUs (AMD EPYC, Intel Xeon).", "levels of the glass in the DFT code, once with HSE06 and twice with dielectric-dependent PBE0, 6 runs (93 atoms): 351 to 581 s each on 16 vCPUs (AMD EPYC).", "melt and quench of the insulator on the channel with PET-MAD, 10 runs (270 atoms): 647 to 4,005 s each on 16 vCPUs (AMD EPYC, Intel Xeon).", "r²SCAN relaxation of the stack in the DFT code, 10 runs (360 atoms): 388 to 1,574 s each on 16 vCPUs (AMD EPYC, Intel Xeon)."]}